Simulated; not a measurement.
{"formula": "Ag4HgGe2S7", "space_group": "Cc", "property": "point defect", "of": {"defect": "La on Hg's site"}, "method": {"name": "r²SCAN supercell at one k-point, searched from several starting structures in PBEsol, corrected for its size, and set against HSE06's band edges", "program": "VASP 6.6.1, with our DFT code for the band edges and the permittivity, and pydefect 0.10.1 for the correction", "known_error": "Twenty donors' levels were 0.15 eV from measured ones on average, but the seven deeper than 0.1 eV were 0.4 off and the worst 1.4; formation energies were 0.5 eV off for Schottky and Frenkel pairs, nearly all in halides, and a like calculation of neutral oxygen vacancies was 0.8 eV off."}, "notes": ["Charges from +1 to −1 were calculated, in a supercell of 84 atoms whose images lie 10.6 Å apart. There, at one mean-value k-point, away from Γ, VASP relaxed ten defect structures with PBEsol, and then, with r²SCAN, the best at each charge that the defect held. A relaxation stops, often at its first step in the second functional, once it is predicted to gain under 4 meV more in the first or 8 meV in the second, and that gain is counted. One that runs out of steps may have up to 50 meV left. The size correction (after Kumagai and Oba) uses a static permittivity of 11.6 to 14.5 by axis.", "Where La has a partly filled d or f shell, its levels are less sure, since r²SCAN misplaces such a shell.", "This La has its usual valence at a charge of +1, so at −1 the last electrons may be trapped on the host's atoms beside it. Only the nearest neighbours are listed, so longer bonds may be left out.", "The remaining notes are on the crystal's structure and ground state.", "r²SCAN puts Cu's and Ag's filled d levels too high, so such a compound's gap is typically 0.6 to 1.1 eV too narrow, and can close."], "values": {"host_band_gap_eV": 1.62, "stable_charges": [1, -1], "transition_levels": [{"charges": "+1/-1", "above_valence_band_eV": 1.45, "below_conduction_band_eV": 0.18}], "formation_energy_with_fermi_level_at_valence_band_top_eV": {"+1": 0.07, "-1": 2.97}, "formation_energy_with_fermi_level_in_mid_gap_eV": 0.88, "growth_for_these_energies": {"favours_the_defect": "most", "chemical_potentials_from_elements_at_0_K_eV": {"La": -5.68, "Hg": 0.0}, "in_equilibrium_with": ["elemental Ag", "elemental Hg", "solid Ag₂GeS₃ from our own calculations", "solid La₃AgGeS₇ from the Materials Project"]}}, "structure": {"cell": {"a": 17.621, "b": 6.818, "c": 10.585, "beta": 92.79}, "sites": [["Ag", "4a", 0, 0.1067, 0], ["Ag", "4a", 0.0644, 0.2815, 0.3645], ["Ag", "4a", 0.2144, 0.3136, 0.0716], ["Ag", "4a", 0.2775, 0.1711, 0.4555], ["Hg", "4a", 0.4293, 0.1648, 0.186], ["Ge", "4a", 0.1385, 0.179, 0.7119], ["Ge", "4a", 0.3487, 0.3291, 0.7844], ["S", "4a", 0.0495, 0.3299, 0.8215], ["S", "4a", 0.1074, 0.1254, 0.1683], ["S", "4a", 0.1638, 0.3384, 0.5404], ["S", "4a", 0.2439, 0.1703, 0.8556], ["S", "4a", 0.3147, 0.3594, 0.2522], ["S", "4a", 0.3902, 0.1855, 0.6122], ["S", "4a", 0.4342, 0.2882, 0.9418]], "relaxed_in": "r²SCAN", "starting_structure": "a calculated one from the Materials Project"}, "ground_state": {"method": "r²SCAN", "program": "our DFT code", "energy_above_hull_meV_per_atom": 3, "magnetic_order": "none"}, "notes_on_the_results": {"notes": ["Aligned by the mean electrostatic potential, HSE06's valence-band top lies 0.49 eV below r²SCAN's, and its conduction-band bottom 0.21 eV above r²SCAN's, whose gap is 0.92 eV with the supercell's settings. These values leave out spin–orbit coupling, which hardly changes the ground state's gap. Unless it is said below, a deep level stays put while those edges move, so its depth changes by that edge's shift.", "The level (+1/−1) takes more than one electron at once (negative U), and there the charge 0 lies 0.16 eV higher by a hydrogen-like estimate.", "At a charge of +1, it has 4 S at 2.76 to 2.85 Å, where Hg had 4 S at 2.50 to 2.72 Å. At a charge of −1, it has 6 S at 2.80 to 3.27 Å, where Hg had 4 S at 2.50 to 2.72 Å, and lies 0.8 Å off the site, and one S atom has moved 1.2 Å towards the defect's site.", "These energies put the crystal 3 meV per atom above its competing phases of other formulas, which is within the functional's error, so it is taken as level with them, which narrows the chemical potentials' range or fixes them."]}, "run_times": {"this_property": ["Our DFT code, HSE06 single point with band energies (28 atoms, 30 k-points, bands at 3 k-points): 9.1 min on 32 vCPUs (AMD EPYC).", "Our DFT code, r²SCAN single point with band energies (28 atoms, 30 k-points, bands at 4 k-points): 18 s on 16 vCPUs (AMD EPYC).", "Our DFT code, r²SCAN DFPT Γ-point phonons, permittivity and Born charges with their ground state (28 atoms, 45 k-points, 144-point k-mesh for the density and further k-points of its own for the field's response): 14 min on 16 vCPUs (AMD EPYC).", "Our DFT code, r²SCAN DFPT Γ-point phonons with their ground state (28 atoms, 162 k-points): 23 min on 16 vCPUs (AMD EPYC).", "pydefect, finite-size charge corrections, 12 runs: 2 to 5 s each on 4 vCPUs (AMD EPYC), summing to 37 s.", "Its runs, timed or not, include those on the perfect crystal, and any on an element, but not those behind its hull of competing phases."]}}